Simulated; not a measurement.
{"formula": "Ca2Ni3PdGe4", "space_group": "P-4m2", "property": "electric field gradients and quadrupole couplings", "method": {"name": "r²SCAN", "program": "our DFT code", "known_error": "In our tests on 74 crystals, 83 quadrupole couplings of various elements lay typically 10% from the measured ones, and within 25% four times in five, though small ones can be far off."}, "notes": ["The gradients are for atoms at rest. Vzz is the tensor's principal value of largest size. A coupling is the size of eQVzz/h, for the isotope's tabulated quadrupole moment Q (Stone, IAEA, INDC(NDS)-0833, 2021). A site's number counts its element's sites in the structure's order.", "The gradient at Pd is what is left of large parts that cancel. In our repeats of gradients over 0.3 × 10²¹ V/m² that passed our other checks, our DFT code's and VASP's sizes differed by over a quarter at 3 of 36 sites of Pd and 12 of 55 of Pt."], "caution": "Some of these results are doubtful; see the notes after them.", "values": {"sites": {"Ca": {"Vzz_1e21_V_per_m2": 0.69, "asymmetry": 0.07, "Vzz_axis": "along c", "isotope": "43Ca", "quadrupole_coupling_size_MHz": 0.678, "highest_NQR_line_MHz": 0.145}, "Ni1": {"Vzz_1e21_V_per_m2": -0.17, "asymmetry": 0.0, "isotope": "61Ni", "quadrupole_coupling_size_MHz": 0.673, "highest_NQR_line_MHz": 0.337}, "Ni2": {"Vzz_1e21_V_per_m2": -2.31, "asymmetry": 0.01, "isotope": "61Ni", "quadrupole_coupling_size_MHz": 9.04, "highest_NQR_line_MHz": 4.52}, "Pd": {"Vzz_1e21_V_per_m2": 3.64, "asymmetry": 0.0, "isotope": "105Pd", "quadrupole_coupling_size_MHz": 58.1, "highest_NQR_line_MHz": 17.4}, "Ge1": {"Vzz_1e21_V_per_m2": -8.93, "asymmetry": 0.0, "isotope": "73Ge", "quadrupole_coupling_size_MHz": 42.3, "highest_NQR_line_MHz": 7.06}, "Ge2": {"Vzz_1e21_V_per_m2": -9.07, "asymmetry": 0.0, "isotope": "73Ge", "quadrupole_coupling_size_MHz": 43.0, "highest_NQR_line_MHz": 7.16}, "Ge3": {"Vzz_1e21_V_per_m2": -2.06, "asymmetry": 0.63, "isotope": "73Ge", "quadrupole_coupling_size_MHz": 9.76, "highest_NQR_line_MHz": 1.57}}}, "structure": {"cell": {"a": 4.12, "c": 9.823}, "sites": [["Ca", "2g", 0, 0.5, 0.2553], ["Ni", "1a", 0, 0, 0], ["Ni", "2g", 0, 0.5, 0.6232], ["Pd", "1b", 0.5, 0.5, 0], ["Ge", "1c", 0.5, 0.5, 0.5], ["Ge", "1d", 0, 0, 0.5], ["Ge", "2g", 0, 0.5, 0.8632]], "relaxed_in": "r²SCAN", "starting_structure": "a calculated one from the Alexandria database"}, "ground_state": {"method": "r²SCAN", "program": "our DFT code", "energy_above_hull_meV_per_atom": 29, "magnetic_order": "none"}, "notes_on_the_results": {"notes": ["The gradient at Ni1 and Ni2 is less sure than the known error says. In our repeats of gradients over 0.3 × 10²¹ V/m² that passed our other checks, our DFT code's and VASP's sizes differed by over a quarter at 17 of 48 sites of Ni and 12 of 44 of Ir, against 4% of all others.", "At Ni1, Ni2, Pd, Ge1, Ge2 and Ge3, a coarser mesh of k-points may change the gradient by up to a quarter, or by 0.04 × 10²¹ V/m² where it is small."]}, "run_times": {"this_property": ["Our DFT code, r²SCAN single point with electric field gradients (10 atoms, 2,352 k-points): 44 s on 16 vCPUs (AMD EPYC).", "Our DFT code, r²SCAN single point with electric field gradients (10 atoms, 1,152 k-points): 71 s on 4 vCPUs (AMD EPYC).", "Together these used 16 vCPU-minutes."]}}